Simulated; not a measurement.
{"formula": "La2ZnIrO6", "space_group": "R-3", "property": "band gap", "method": {"name": "HSE06, without phonons or spin–orbit coupling", "program": "The DFT code (and the DFT code for the ground state's spin–orbit coupling)", "known_error": "In our one test on a magnet of a 4d or 5d metal HSE06's gap was about 2 eV wider than the measured one, and in 44 magnetic insulators of 3d metals it missed by 0.7 eV on average."}, "notes": ["The least direct gap is taken within one spin.", "HSE06 with spin–orbit coupling isn't set up here for magnets.", "Spin–orbit coupling, which is left out, may change this gap.", "An atomic sphere holds only a third to three quarters of a 4d or 5d ion's spin.", "Coordinates of k are in the reciprocal axes of the conventional cell.", "The remaining notes are on the crystal's structure and ground state.", "The ground state's two gaps alone don't show whether spin–orbit coupling has inverted the bands.", "The magnetic orders were compared without spin–orbit coupling, which is strong on Ir, and can change which is lowest.", "r²SCAN can choose the wrong magnetic order, or give one to a crystal that really has none."], "caution": "Some of these results are doubtful; see the notes after them.", "values": {"band_gap_eV": 1.29, "gap_type": "indirect", "valence_top_at": "zone-boundary point k = (0, 0.5, 1)", "conduction_bottom_at": "zone-boundary point k = (0.5, 0, 0.5)", "least_direct_gap_eV": 1.43, "least_direct_gap_at": "zone-boundary point k = (0.5, 0, 0.5)", "band_gap_with_spin_orbit_eV": null, "sizes_of_the_largest_moments_within_atomic_spheres_μB": {"Ir": 0.51}}, "measured": ["Measured on La2ZnIrO6 (monoclinic double perovskite, P21/c): ordered moment 0.87 μB (for Ir, 1.8 K, neutron powder diffraction)."], "structure": {"cell": {"a": 5.717, "c": 13.228}, "sites": [["La", "6c", 0, 0, 0.2511], ["Zn", "3a", 0, 0, 0], ["Ir", "3b", 0, 0, 0.5], ["O", "18f", 0.0047, 0.4197, 0.2487]], "relaxed_in": "r²SCAN", "starting_structure": "a calculated one from the Alexandria database"}, "ground_state": {"method": "r²SCAN", "program": "The DFT code, and the DFT code for spin–orbit coupling, in r²SCAN's locally collinear form", "energy_above_hull_meV_per_atom": 25, "band_gap_eV": 0.08, "band_gap_with_spin_orbit_eV": 0.31, "magnetic_order": "ferromagnetic", "kind_of_order_is_decided_in_this_method": false}, "notes_on_the_results": {"notes": ["Both edges belong to the minority spin.", "HSE06 can hold up moments and open a false gap in a compound of a 4d or 5d metal that is really a metal, as many ruthenates and molybdates are.", "The remaining notes are on the crystal's structure and ground state.", "Another structure of this formula, one from the Materials Project in space group P2_1/c, lies 13 meV per atom below the crystal.", "The magnetic order is undecided, since the lowest states are too close to rank with confidence.", "A distortion to a lower symmetry strains the crystal by up to 0.9% and shifts atoms by up to 0.04 Å, which is averaged out in the structure that is given.", "Spin–orbit coupling takes the ground state's largest spin moment from 0.47 to 0.08 μB.", "The two runs' gaps are 0.31 eV with the coupling and 0.09 eV without it. The gap with the coupling is given as it stands, so its difference from the ground state's own gap includes the change of PAW data. The spins' common axis was held where it started, and another may be lower in energy.", "With spin–orbit coupling, Ir's spin density can point many ways within each atom, and r²SCAN has no unique form for that. The run with it takes the locally collinear form, which follows the spin's direction at each point. The gap and Ir's spin can depend strongly on that choice, and on the code. The projected form, which is the DFT code's default and takes only the spin along one axis, tends to give narrower gaps, and the multicollinear form wider ones. None is known to be the most accurate."]}, "run_times": {"this_property": ["HSE06 single point with band energies, 2 runs (10 atoms, 60 k-points, spin-polarised): 33 s (bands at 11 k-points) and 35 s (bands at 7 k-points) on 16 vCPUs (AMD EPYC)."]}}